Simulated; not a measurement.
{"formula": "C12H16O2", "space_group": "P-1", "property": "band gap", "method": {"name": "HSE06, without phonons or spin–orbit coupling, but for the values that name the coupling", "program": "dft", "known_error": "In our tests on crystals of molecules or rare-gas atoms, HSE06's gap was 2 to 4.6 eV narrower than our G₀W₀'s and 3.8 narrower than one measured band gap, though 0.3 above one edge of absorption."}, "notes": ["Coordinates of k are in the reciprocal axes of the conventional cell."], "values": {"band_gap_eV": 4.86, "gap_type": "indirect", "valence_top_at": "zone-boundary point k = (0, 0, 0.5)", "conduction_bottom_at": "zone-boundary point k = (0.5, 0, 0)", "least_direct_gap_eV": 4.93, "least_direct_gap_at": "zone-boundary point k = (0.5, 0, 0)", "band_gap_with_spin_orbit_eV": 4.86}, "structure": {"cell": {"a": 6.262, "b": 6.733, "c": 12.61, "alpha": 74.24, "beta": 77.62, "gamma": 68.33}, "sites": [["C", "2i", 0.0168, 0.2092, 0.0764], ["C", "2i", 0.0295, 0.7177, 0.6675], ["C", "2i", 0.0409, 0.5523, 0.7806], ["C", "2i", 0.0892, 0.8732, 0.7201], ["C", "2i", 0.1208, 0.9452, 0.2454], ["C", "2i", 0.1421, 0.6906, 0.8269], ["C", "2i", 0.1939, 0.1983, 0.3834], ["C", "2i", 0.1984, 0.3316, 0.7582], ["C", "2i", 0.2169, 0.0195, 0.1266], ["C", "2i", 0.2404, 0.599, 0.5909], ["C", "2i", 0.2721, 0.3566, 0.6343], ["C", "2i", 0.3909, 0.5831, 0.8503], ["H", "2i", 0.0742, 0.3289, 0.0108], ["H", "2i", 0.0815, 0.8537, 0.9603], ["H", "2i", 0.1234, 0.4605, 0.1721], ["H", "2i", 0.1894, 0.0707, 0.4584], ["H", "2i", 0.148, 0.3123, 0.6036], ["H", "2i", 0.2201, 0.3329, 0.406], ["H", "2i", 0.2115, 0.6567, 0.5038], ["H", "2i", 0.2256, 0.937, 0.6716], ["H", "2i", 0.2908, 0.8846, 0.0833], ["H", "2i", 0.3441, 0.1311, 0.3254], ["H", "2i", 0.3629, 0.0692, 0.1307], ["H", "2i", 0.3959, 0.629, 0.5987], ["H", "2i", 0.4029, 0.4534, 0.9256], ["H", "2i", 0.4454, 0.2449, 0.615], ["H", "2i", 0.4515, 0.7055, 0.8646], ["H", "2i", 0.5073, 0.5095, 0.7831], ["O", "2i", 0.202, 0.7685, 0.3058], ["O", "2i", 0.2514, 0.1619, 0.8272]], "relaxed_in": "r²SCAN+rVV10", "starting_structure": "a measured one from the Crystallography Open Database"}, "ground_state": {"method": "r²SCAN+rVV10", "program": "dft", "energy_above_hull_meV_per_atom": 152, "band_gap_eV": 3.56, "magnetic_order": "none"}, "notes_on_the_results": {"notes": ["Spin–orbit coupling doesn't change the gap in r²SCAN on this structure, and so is taken not to change HSE06's.", "The remaining notes are on the crystal's structure and ground state.", "Its volume ends 6% smaller than in the measured structure from which it began. The calculation leaves out thermal and zero-point expansion."]}, "run_times": {"this_property": ["HSE06 single point with band energies (60 atoms, 18 k-points, bands at 6 k-points): 26 s on 16 vCPUs (AMD EPYC).", "r²SCAN single point, 2 runs (60 atoms): 5 s (24 k-points) and 14 s (90 k-points) on 16 vCPUs (AMD EPYC).", "r²SCAN single point with band energies, 3 runs (60 atoms, 24 k-points): from 10 s (bands at 30 k-points) to 18 s (bands at 114 k-points) on 16 vCPUs (AMD EPYC), summing to 42 s.", "r²SCAN+SOC single point with band energies (60 atoms, 24 k-points, with a search for the band edges over many further k-points): 21 s on 16 vCPUs (AMD EPYC).", "Together these used 29 vCPU-minutes.", "Of these, the runs added for a study of the band edges with spin–orbit coupling (methods run: r²SCAN, r²SCAN+SOC) used 22 vCPU-minutes.", "A calculation may also rest on runs that weren't added for it."]}}